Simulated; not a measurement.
{"formula": "Rb2ZrAs2S6", "space_group": "P-3", "property": "spin–orbit splittings at the band edges", "method": {"name": "r²SCAN with spin–orbit coupling", "program": "dft", "known_error": "In our tests on 11 semiconductors with no atom heavier than tellurium, r²SCAN's split-off energies were typically 5% under the measured ones (in Carrier and Wei, arXiv:cond-mat/0403409), while its gaps are usually too narrow, and its spin splittings have had only one test against measurement (Sakano et al., arXiv:1205.3005)."}, "notes": ["The bands, and so the gap, were made self-consistent with spin–orbit coupling, with no atom moved.", "The crystal has an inversion, which with time reversal keeps every level twofold, so no band's spins are split.", "Coordinates of k are in the reciprocal axes of the conventional cell.", "The remaining notes are on the crystal's structure and ground state.", "The gap in r²SCAN+rVV10 is typically 20 to 30% too narrow, by our tests."], "structure": {"cell": {"a": 6.787, "c": 7.41}, "sites": [["Rb", "2d", "1/3", "2/3", 0.4084], ["Zr", "1a", 0, 0, 0], ["As", "2d", "1/3", "2/3", 0.9351], ["S", "6g", 0.1088, 0.3377, 0.7852]], "relaxed_in": "r²SCAN+rVV10", "starting_structure": "a guess, made by putting other elements into another crystal's structure, and relaxing or resizing it with learned potentials"}, "values": {"r²SCAN_gap_without_the_coupling_eV": 1.93, "r²SCAN_gap_with_the_coupling_eV": 1.93, "valence_top_at": "Γ", "conduction_bottom_at": "near k = (0.22, 0.01, 0)", "valence_spin_splitting_meV": 0, "valence_spin_splitting_coefficient_α_eV_Å": 0, "conduction_spin_splitting_meV": 0, "conduction_spin_splitting_coefficient_α_eV_Å": 0}, "ground_state": {"method": "r²SCAN+rVV10", "program": "dft", "energy_above_hull_meV_per_atom": 0, "magnetic_order": "none"}, "notes_on_the_results": {"notes": ["Without the coupling, neither edge is a threefold level that lies clear of the other bands, so no split-off energy is given."]}, "run_times": {"this_property": ["r²SCAN single point, 2 runs (11 atoms): 6 s (36 k-points) and 11 s (150 k-points) on 4 vCPUs.", "r²SCAN single point with band energies, 3 runs (11 atoms, 36 k-points): from 8 s (bands at 15 k-points) to 16 s (bands at 47 k-points) on 4 vCPUs, summing to 39 s.", "r²SCAN+SOC single point with band energies (11 atoms, 36 k-points, with a search for the band edges over many further k-points): 10 s on 16 vCPUs (AMD EPYC).", "Together these used 6.4 vCPU-minutes."]}}